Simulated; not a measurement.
{"formula": "In(NO3)3", "space_group": "Cc", "property": "point defect", "of": {"defect": "Zn on In's site"}, "method": {"name": "r²SCAN supercell at one k-point, searched from several starting structures in PBEsol, corrected for its size, and set against HSE06's band edges", "program": "VASP 6.6.1, with our DFT code for the band edges and the permittivity, and pydefect 0.10.1 for the correction", "known_error": "Twenty-four acceptors' levels were 0.26 eV from measured ones on average, and mostly too deep; formation energies were 0.5 eV off for Schottky and Frenkel pairs, nearly all in halides, and a like calculation of neutral oxygen vacancies was 0.8 eV off."}, "notes": ["Charges from +1 to −1 were calculated, in a supercell of 104 atoms whose images lie 11.7 Å apart. There, at one mean-value k-point, away from Γ, VASP relaxed eleven defect structures with PBEsol, and then, with r²SCAN, the best at each charge that the defect held. A relaxation stops, often at its first step in the second functional, once it is predicted to gain under 4 meV more in the first or 8 meV in the second, and that gain is counted. One that runs out of steps may have up to 50 meV left. The size correction (after Kumagai and Oba) uses a static permittivity of 4.3 to 5.6 by axis.", "Only the nearest neighbours are listed, so longer bonds may be left out.", "The remaining notes are on the crystal's structure and ground state.", "The gap in r²SCAN is typically 20 to 30% too narrow, by our tests."], "caution": "Some of these results are doubtful; see the notes after them.", "structure": {"cell": {"a": 13.713, "b": 7.641, "c": 8.842, "beta": 122.23}, "sites": [["In", "4a", 0, 0.2292, 0], ["N", "4a", 0.0294, 0.4918, 0.7616], ["N", "4a", 0.2309, 0.162, 0.1845], ["N", "4a", 0.4321, 0.4388, 0.6996], ["O", "4a", 0.0424, 0.3321, 0.8116], ["O", "4a", 0.0559, 0.3864, 0.3635], ["O", "4a", 0.1615, 0.0593, 0.0649], ["O", "4a", 0.1908, 0.2958, 0.2156], ["O", "4a", 0.3361, 0.1312, 0.2678], ["O", "4a", 0.3648, 0.3312, 0.5858], ["O", "4a", 0.4074, 0.5103, 0.8023], ["O", "4a", 0.4879, 0.0118, 0.5952], ["O", "4a", 0.5246, 0.4723, 0.7075]], "relaxed_in": "r²SCAN", "starting_structure": "a calculated one from the Alexandria database"}, "values": {"stable_charges": null, "transition_levels": null, "formation_energy_with_fermi_level_at_valence_band_top_eV": null, "formation_energy_with_fermi_level_in_mid_gap_eV": null}, "ground_state": {"method": "r²SCAN", "program": "our DFT code", "energy_above_hull_meV_per_atom": 0, "magnetic_order": "none"}, "notes_on_the_results": {"notes": ["The band edges are HSE06's, by our DFT code, 5.3 eV apart. Aligned by the mean electrostatic potential, HSE06's valence-band top lies 0.97 eV below r²SCAN's, and its conduction-band bottom 0.54 eV above r²SCAN's, whose gap is 3.79 eV with the supercell's settings. Unless it is said below, a deep level stays put while those edges move, so its depth changes by that edge's shift.", "The defect's levels aren't settled, since at a charge of +1 a run didn't finish or didn't settle.", "The study goes on without counting those runs of the defect, so none of the numbers below is settled. As the Fermi level rises through the gap, the defect's charge goes from 0 to −1. (0/−1) lies 2.45 eV above the valence-band top and 2.85 eV below the conduction-band bottom: its hole traps itself on and around one O (one with 1 N neighbour). That comes from the closed shell's own orbital, counted from the band edge, which avoids the self-interaction that spreads such a carrier. This level moves with that edge, so HSE06's shift is no part of its depth. A missing state could only deepen the acceptor level.", "At a charge of −1, it has 6 O at 2.05 to 2.26 Å, where In had 8 O at 2.18 to 2.39 Å (of which 2 O are now 2.85 to 3.25 Å away), and lies 0.4 Å off the site, and 3 O atoms have moved 0.9 to 1.1 Å off their sites. At a charge of 0 the defect has the trapped hole. 47% of its orbital is on one O, with 52% in all on two more O nearby. The first O's bond to N, of 1.23 Å, lengthens by 0.02 Å.", "Formation energy, not settled: 0.23 eV with the Fermi level in mid-gap (0.43 eV at the valence-band top and −2.42 eV at the conduction-band bottom), with chemical potentials, counted from the elements at 0 K, of −3.75 eV for Zn and −4.63 eV for In, in equilibrium with solid In₂O₃ from the Materials Project and solid Zn(NO₃)₂ (structure by analogy). By these energies the crystal can't form from N₂ and O₂ at 1000 K and 1 bar (−1.03 eV for N and −1.10 eV for O), so the growth that needs the least of those gases is taken, whether or not it is the best. Where the energy is below zero, the defect would form until it had moved the Fermi level.", "At a charge of 0 the defect can capture an electron from the conduction-band bottom, which frees 2.85 eV. Its luminescence isn't settled, since its levels aren't, so these numbers are only for information. The atoms then move, by 14.2 amu^½ Å in mass-weighted distance, and give 1.63 eV to phonons, so the emission peaks at 1.22 eV. Of that relaxation, 0.43 eV is the correction for the cell's size, mostly for the ions' polarisation beyond it. The motion and its forces are only those within the cell. By the forces that set off that motion, the phonons' mean energy is 75 meV, and so the Huang–Rhys factor is 22. That makes the band 0.82 eV wide at half its height in the cold, and 0.87 eV at 300 K. The two states' parabolas cross 0.23 eV up, which is the classical barrier to capture without light. Any error in HSE06's gap passes into these energies.", "At a charge of +1 at least one starting structure didn't settle, or rearranged the whole cell, and is left out.", "These further numbers aren't settled. A state at a charge of +1 isn't counted, since this method can't put a further, loosely held hole on the same footing as the trapped first one. If it is counted, then by r²SCAN's own states, at +1, 0 and −1, without the trapped one, (+1/0) lies 0.54 eV above the valence-band top.", "The remaining notes are on the crystal's structure and ground state.", "The crystal's relaxation moved far from the starting structure."]}, "run_times": {"this_property": ["Our DFT code, r²SCAN single point (26 atoms, 3×3×3 k-mesh): 17 s on 4 vCPUs (AMD EPYC).", "Our DFT code, HSE06 single point with band energies (26 atoms, 16 k-points, bands at 1 k-point): 93 s on 16 vCPUs (AMD EPYC).", "Our DFT code, r²SCAN single point with band energies (26 atoms, 60 k-points, bands at 4 k-points): 12 s on 16 vCPUs (AMD EPYC).", "Our DFT code, r²SCAN DFPT Γ-point phonons, permittivity and Born charges with their ground state (26 atoms, 3×3×3 k-mesh, further k-points of its own for the field's response): 82 s on 16 vCPUs (AMD EPYC).", "pydefect, finite-size charge corrections, 26 runs: 2 to 8 s each on 4 vCPUs, summing to 85 s.", "Its runs, timed or not, include those on the perfect crystal, and any on an element, but not those behind its hull of competing phases."]}}